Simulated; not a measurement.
{"formula": "MoFePt6", "space_group": "P4/mmm", "property": "relaxed structure and formation energy", "method": {"name": "r²SCAN", "program": "our DFT code", "known_error": "On magnetic metals in our tests, it missed measured formation enthalpies by 0.08 eV per atom and volumes by 2% on average. Its competing phases and elements may have used any of our builds. Put on one zero, their energies agreed within 0.13 meV per atom in nine of ten, but about one magnetic run in fifty ended in another state."}, "notes": ["A learned potential took the relaxation's first steps, and DFT finished it. No distortion of lower symmetry was looked for, except any that an order of spins or orbitals brings, so the crystal may be unstable against one.", "The values with spin–orbit coupling rest on a further run, with no atom moved and the spins started along c. All the others leave it out. In our tests on six compounds, our DFT code and VASP differed by 0.01 eV per atom on average in the coupling's effect on the formation energy.", "The hull is built from a list of measured and predicted phases of these elements, in the same method. Most of those were relaxed by a learned potential and then loosely by DFT, which in a few left the potential's cell as it was.", "In our tests the cohesive energies of 22 transition metals missed by 0.4 eV per atom on average, and a compound carries its elements' errors in proportion.", "The states at the Fermi level are averaged over about 0.1 eV.", "A label such as Pt1 counts that element's sites, in the structure's order.", "The formation energy is relative to bcc Mo, ferromagnetic bcc Fe and fcc Pt.", "Our list of phases has no other structure of this formula, so none was compared.", "r²SCAN puts the magnetic metals Cr, Fe and Co too low in energy beside many of their compounds, so one that has been made can seem unstable, most of all where that element is among its competing phases. In our tests, the formation energies of CoSb, Co₂P, Zr₂Co, HfCo₂, FeGe, FeSi and Cr₃Si lay about 0.1 to 0.2 eV per atom above measured ones, but those of Pt's alloys with Cr or Fe (CrPt₃, FePt, FePt₃ and Fe₃Pt) lay about as far below.", "r²SCAN can give a metal moments that are too large, or that the real one lacks, and can choose the wrong order."], "caution": "Some of these results are doubtful; see the notes after them.", "values": {"formation_energy_eV_per_atom": -0.262, "energy_above_hull_meV_per_atom": 47, "cohesive_energy_eV_per_atom": 5.81, "band_gap_eV": 0.0, "states_at_fermi_level_per_eV_per_atom": 0.78, "unenhanced_sommerfeld_coefficient_mJ_per_K2_per_mol_of_atoms": 1.85, "density_g_per_cm3": 18.33, "volume_Å3_per_atom": 14.97, "magnetic_order": "antiferromagnetic", "kind_of_order_is_decided_in_this_method": true, "net_moment_μB_per_formula_unit": 0.0, "formation_energy_with_spin_orbit_eV_per_atom": -0.247, "band_gap_with_spin_orbit_eV": 0.0, "states_at_fermi_level_with_spin_orbit_per_eV_per_atom": 0.8, "dimensions_of_bonding": 3, "is_polar": false, "nearest_neighbours_Å": {"Mo–Pt": 2.76, "Pt–Pt": 2.76, "Fe–Pt": 2.77}, "neighbours": {"Mo": "12 Pt (8 at 2.76 and 4 at 2.77 Å) [cuboctahedron]", "Fe": "12 Pt at 2.77 Å [cuboctahedron]", "Pt1": "8 Pt at 2.76 Å and 4 Mo at 2.77 Å [cuboctahedron]", "Pt2": "4 Fe at 2.77 Å and 8 Pt at 2.77 Å [cuboctahedron]", "Pt3": "2 Mo at 2.76 Å, 8 Pt (2 at 2.76 and 6 at 2.77 Å) and 2 Fe at 2.77 Å [cuboctahedron]"}, "shortest_distances_of_other_pairs_Å": {"Mo–Fe": 3.91, "Mo–Mo": 3.91, "Fe–Fe": 3.91}, "lowest_mixture_of_other_formulas": [{"formula": "FePt3", "space_group": "Pm-3m", "share_of_atoms": 0.5, "formation_energy_eV_per_atom": -0.297, "structure_is_from": "the Materials Project"}, {"formula": "MoPt4", "space_group": "I4/m", "share_of_atoms": 0.312, "formation_energy_eV_per_atom": -0.279, "structure_is_by_analogy": true}, {"formula": "MoPt2", "space_group": "Immm", "share_of_atoms": 0.188, "formation_energy_eV_per_atom": -0.387, "structure_is_from": "the Materials Project"}], "energy_above_that_mixture_meV_per_atom": 47}, "structure": {"cell": {"a": 3.914, "c": 7.821}, "sites": [["Mo", "1a", 0, 0, 0], ["Fe", "1b", 0, 0, 0.5], ["Pt", "1c", 0.5, 0.5, 0], ["Pt", "1d", 0.5, 0.5, 0.5], ["Pt", "4i", 0, 0.5, 0.2488]], "relaxed_in": "r²SCAN", "before_relaxation": {"source": "a calculated one from the Alexandria database", "space_group": "P4/mmm", "cell": {"a": 3.954, "c": 7.833}, "sites": [["Mo", "1a", 0, 0, 0], ["Fe", "1b", 0, 0, 0.5], ["Pt", "1c", 0.5, 0.5, 0], ["Pt", "1d", 0.5, 0.5, 0.5], ["Pt", "4i", 0, 0.5, 0.25]]}}, "notes_on_the_results": {"notes": ["In its magnetic order, a distortion strains the crystal by up to 0.5%, which is averaged out in the structure that is given."]}, "run_times": {"relaxation_and_ground_state": ["The learned potential PET-OMat, first guess at the structure, which DFT may not use (8 atoms): 11 s on 4 vCPUs (AMD EPYC).", "Our DFT code, r²SCAN single point, 11 runs: from 11 s (8 atoms, 384 k-points, light settings) to 73 s (16 atoms, 200 k-points, spin-polarised, light settings) on 4 vCPUs (AMD EPYC), summing to 5.1 min.", "Our DFT code, r²SCAN single point, 6 runs (spin-polarised): from 10 s (16 atoms, 192 k-points, light settings) to 48 s (32 atoms, 96 k-points, light settings) on 16 vCPUs (AMD EPYC), summing to 3.5 min.", "Our DFT code, r²SCAN relaxation, 2 runs (spin-polarised): 8 s (8 atoms, 294 k-points, 4 steps) and 37 s (16 atoms, 168 k-points, 5 steps) on 16 vCPUs (AMD EPYC).", "Our DFT code, r²SCAN single point (16 atoms, 196 k-points, spin-polarised, light settings): 44 s on 4 vCPUs (AMD EPYC).", "Our DFT code, r²SCAN relaxation (16 atoms, 160 k-points, spin-polarised, 6 steps): 99 s on 16 vCPUs (AMD EPYC).", "Our DFT code, r²SCAN single point with band energies (16 atoms, 400 k-points, bands at 190 k-points, spin-polarised): 71 s on 16 vCPUs (AMD EPYC).", "Our DFT code, r²SCAN single point with density of states (16 atoms, 72 k-points, 576-point k-mesh for the density of states, spin-polarised): 29 s on 16 vCPUs (AMD EPYC).", "Our DFT code, r²SCAN+SOC single point with density of states (16 atoms, 72 k-points, 576-point k-mesh for the density of states): 1.9 min on 16 vCPUs (AMD EPYC).", "Together these used 2.9 vCPU-hours."]}}